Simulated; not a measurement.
{"material": "amorphous AlSmO₃ on Si", "family": "amorphous insulators on silicon, germanium and other cubic channels", "design": {"channel": "Si", "host": "Al", "guest": "Sm", "share": 0.5, "nitrogen": 0}, "what": "band alignment of amorphous AlSmO₃ and Si(001), as the mean of 10 stacks", "method": "A stack is periodic, with two abrupt interfaces on Si(001), and has no native oxide, interlayer, hydrogen or fixed charge. The insulator has just enough extra anions to take the electrons of the faces' cut bonds. The insulator was melted and quenched between the faces by the learned potential PET-MAD, with every mass set to 25 u, under restraints that keep the channel whole, its back bonds free of anions, the anions apart and the film unpolarised. Then r²SCAN relaxed it for up to about eight steps at one k-point, with the channel's inner planes held, and lined up the two sides by the potentials at their atoms. The insulator's edges are medians over 6 cells of the glass alone, which PET-MAD quenched and r²SCAN relaxed. They are from PBE0 with 1/ε∞ of exact exchange, in one snapshot of PET-MAD's zero-point and 300 K vibrations. The channel's edges are HSE06's at r²SCAN's lattice, with the valence edge raised as spin–orbit coupling raises r²SCAN's. The code is our DFT code, but for the channel's lattice and spin–orbit shift and the glass's ε∞, which are VASP's. The optical permittivity is from r²SCAN in VASP.", "check_against_measurements": {"summary": "This method failed its check, against internal photoemission from one group on 12 channels and photoemission from seven groups on silicon. Between channels, a change in the insulator's conduction edge over the channel's valence edge was 0.68 eV off (root mean square), where 0.5 was allowed and predicting no change gives 0.70. A change of insulator was 0.69 eV off for electrons, against 0.64, and 0.87 for holes, against 0.92. Without silica, both were about twice as far off as predicting no change. Against internal photoemission, the conduction edges of insulators other than silica lay 0.5 eV too low on silicon, on average, and 0.5 eV too high on germanium. Barriers for holes were 0.7 eV too high on average, and Al₂O₃'s and HfO₂'s on silicon 0.9 to 2.3 eV too high. Nine of the alloy channels weren't compared, SiGe among them. The channel's gap, which the barrier for electrons subtracts, is unchecked, as are the density, the permittivity and the bonds.", "properties": {}}, "known_limit": "Where our DFT code holds a lanthanide's 4f shell in the core, it uses pslibrary's PAW files with an added f projector. That projector was set by agreement with VASP, so a repeat in VASP isn't wholly independent.", "caveats": ["The potential feels no long-range field, and it sets where the ions near the interface end up, and so the interface's dipole. Melting eight pairs again in r²SCAN moved their mean barriers by up to 0.7 eV, and the standard errors leave that out.", "A stack has a gap if r²SCAN gives it over 0.3 eV at its one k-point. The others are averaged in, and the mean is unsound if they are the majority.", "The learned potential treated Sm as Y. DFT has Sm with its 4f shell in the core, so the edges leave out any 4f levels.", "By our own rule, a cell is partly crystallised if its cations' strongest Bragg peak is over half a perfect crystal's. Glassy ones have 0.15 to 0.4 of it, and some lie between.", "The hybrid's gaps of these glasses can miss those of real films by about 2 eV either way. Silica's is 9.9 eV against a measured 8.9 (Afanas'ev and Stesmans, 2000)."], "against_photoemission": "This very pair wasn't compared. In the check's Al₂O₃ on Si, the insulator's conduction edge over the channel's valence edge is 1.37 eV below the median of 4 series of measurements (whose values span 0.6 eV), and the barrier for holes is 1.87 eV above the median of 6 series of measurements (whose values span 1.0 eV). In the check's Al₂Hf₂O₇ on Si, the insulator's conduction edge over the channel's valence edge is 0.76 eV below one group's measured value, and the barrier for holes is 1.77 eV above one group's measured value. In the check's AlLaO₃ on Si, the insulator's conduction edge over the channel's valence edge is within 0.1 eV of one group's measured value, and the barrier for holes is 0.36 eV above what follows from that group's gap of the insulator. This design may miss by another amount.", "percent_of_stacks_with_a_gap": 90.0, "channel_gap_ev": 1.117, "values": {"electron_barrier_ev": 2.06, "hole_barrier_ev": 3.05, "insulator_gap_ev": 6.227, "density_g_cm3": 5.323, "optical_permittivity": 3.332}, "standard_errors_of_sampling": {"electron_barrier_ev": 0.11, "hole_barrier_ev": 0.106, "insulator_gap_ev": 0.105, "density_g_cm3": 0.064, "optical_permittivity": 0.025}, "standard_deviation_between_stacks_ev": 0.274, "with_the_glass_edges_from": {"r2scan": {"electron_barrier_ev": 1.341, "hole_barrier_ev": 1.769}, "hse06": {"electron_barrier_ev": 1.626, "hole_barrier_ev": 2.496}, "dielectric_dependent_pbe0_at_rest": {"electron_barrier_ev": 2.128, "hole_barrier_ev": 3.218}}, "partly_crystallised_but_counted_with_the_rest": {"stacks": "0 of 10", "cells_of_the_glass": "0 of 6"}, "definitions": "The barrier for holes is the channel's valence edge less the insulator's, and that for electrons is the insulator's conduction edge less the channel's. By our own rule, the glass's valence edge passes over one filled level for every 20 anions, which in oxides usually puts it 0.2 to 0.7 eV under the highest, and with nitrogen can put it further. Its conduction edge passes over up to as many empty levels that are spread over fewer than ten atoms.", "run_times": ["r²SCAN and HSE06 on the channel's crystal in our DFT code (8 atoms): 26 s on 16 vCPUs (Intel Xeon).", "melt, quench and vibrations of the glass with PET-MAD, 6 runs (105 atoms): 2,243 to 2,611 s each on 4 vCPUs (AMD EPYC).", "r²SCAN relaxation of the glass in our DFT code, 6 runs (105 atoms): 200 to 678 s each on 16 vCPUs (AMD EPYC, Intel Xeon).", "levels of the glass in our DFT code, once with HSE06 and twice with dielectric-dependent PBE0, 6 runs (105 atoms): 163 to 250 s each on 16 vCPUs (AMD EPYC).", "melt and quench of the insulator on the channel with PET-MAD, 10 runs (224 atoms): 530 to 1,203 s each on 16 vCPUs (AMD EPYC, Intel Xeon).", "r²SCAN relaxation of the stack in our DFT code, 10 runs (224 atoms): 123 to 314 s each on 16 vCPUs (AMD EPYC, Intel Xeon)."]}